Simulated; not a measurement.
{"formula": "Y3ScIn2", "space_group": "Cmmm", "property": "relaxed structure and formation energy", "method": {"name": "r²SCAN", "program": "dft", "known_error": "On alloys and other crystals with few anions or none in our tests, it missed measured formation enthalpies by 0.05 eV per atom and volumes by 1.5% on average. Its competing phases and elements may have used any of our builds. Put on one zero, their energies agreed within 0.13 meV per atom in nine of ten, but about one magnetic run in fifty ended in another state."}, "notes": ["The hull is built from a list of measured and predicted phases of these elements, in the same method. Most of those were relaxed by a learned potential and then loosely by DFT, which in a few left the potential's cell as it was.", "In our tests the cohesive energies of 22 transition metals missed by 0.4 eV per atom on average, and a compound carries its elements' errors in proportion.", "The states at the Fermi level are averaged over about 0.1 eV.", "A label such as Y1 counts that element's sites, in the structure's order.", "The formation energy is relative to hcp Y (ferromagnetic in r²SCAN, unlike the real metal; the moments lower that metal by about 40 meV per Y atom), hcp Sc (ferromagnetic in r²SCAN, unlike the real metal; the moments lower that metal by about 40 meV per Sc atom) and tetragonal In.", "Our list of phases has no other structure of this formula, so none was compared."], "caution": "Some of these results are doubtful; see the notes after them.", "values": {"formation_energy_eV_per_atom": -0.424, "energy_above_hull_meV_per_atom": 72, "cohesive_energy_eV_per_atom": 3.96, "band_gap_eV": 0.0, "states_at_fermi_level_per_eV_per_atom": 0.74, "unenhanced_sommerfeld_coefficient_mJ_per_K2_per_mol_of_atoms": 1.73, "density_g_per_cm3": 5.5, "volume_Å3_per_atom": 27.25, "magnetic_order": "antiferromagnetic", "kind_of_order_is_decided_in_this_method": true, "net_moment_μB_per_formula_unit": 0.0, "dimensions_of_bonding": 3, "is_polar": false, "nearest_neighbours_Å": {"Y–In": 3.17, "Y–Sc": 3.26}, "neighbours": {"Y1": "4 In at 3.17 Å, 4 Sc at 3.26 Å and 4 Y at 3.63 Å [cuboctahedron]", "Y2": "6 In (4 at 3.28 and 2 at 3.49 Å), 4 Y (2 at 3.41 and 2 at 3.63 Å) and 2 Sc at 3.44 Å [cuboctahedron]", "Sc": "8 Y (4 at 3.26 and 4 at 3.44 Å) and 4 In at 3.37 Å [cuboctahedron]", "In": "8 Y (2 at 3.17, 4 at 3.28 and 2 at 3.49 Å) and 2 Sc at 3.37 Å"}, "shortest_distances_of_other_pairs_Å": {"In–In": 3.95}, "lowest_mixture_of_other_formulas": [{"formula": "Y2In", "space_group": "P6_3/mmc", "share_of_atoms": 0.5, "formation_energy_eV_per_atom": -0.495, "structure_is_from": "the Materials Project"}, {"formula": "Y3In2", "space_group": "I4/mcm", "share_of_atoms": 0.278, "formation_energy_eV_per_atom": -0.592, "structure_is_by_analogy": true}, {"formula": "Sc3In", "space_group": "P6_3/mmc", "share_of_atoms": 0.222, "formation_energy_eV_per_atom": -0.382, "structure_is_from": "the Materials Project"}], "energy_above_that_mixture_meV_per_atom": 72}, "structure": {"cell": {"a": 4.893, "b": 15.467, "c": 4.321}, "sites": [["Y", "2a", 0, 0, 0], ["Y", "4i", 0, 0.3269, 0], ["Sc", "2c", 0.5, 0, 0.5], ["In", "4j", 0, 0.1496, 0.5]], "relaxed_in": "r²SCAN", "before_relaxation": {"source": "a calculated one from the Alexandria database", "space_group": "Cmmm", "cell": {"a": 4.856, "b": 15.276, "c": 4.406}, "sites": [["Y", "2a", 0, 0, 0], ["Y", "4i", 0, 0.3289, 0], ["Sc", "2c", 0.5, 0, 0.5], ["In", "4j", 0, 0.1515, 0.5]]}}, "notes_on_the_results": {"notes": ["DFT reaches this structure both by itself and after a learned potential has taken the relaxation's first steps. No distortion of lower symmetry was looked for, except any that an order of spins or orbitals brings, so the crystal may be unstable against one.", "DFT often gives a metal weak moments that the real one lacks, so this one's may not be real."]}, "run_times": {"relaxation_and_ground_state": ["The learned potential PET-MAD, first guess at the structure, which DFT may not use (6 atoms): 17 s on 4 vCPUs (AMD EPYC).", "r²SCAN single point, 24 runs: from 9 s (6 atoms, 224 k-points, light settings) to 49 s (12 atoms, 120 k-points, spin-polarised, light settings) on 4 vCPUs (AMD EPYC), summing to 9.6 min.", "r²SCAN single point, 10 runs: from 10 s (12 atoms, 300 k-points) to 48 s (12 atoms, 320 k-points, spin-polarised) on 16 vCPUs (AMD EPYC), summing to 4.2 min.", "r²SCAN relaxation, 8 runs (spin-polarised): from 18 s (6 atoms, 240 k-points, 5 steps) to 87 s (12 atoms, 135 k-points, 11 steps) on 16 vCPUs (AMD EPYC), summing to 4.6 min.", "r²SCAN relaxation, 4 runs (6 atoms): from 24 s (224 k-points, 5 steps) to 27 s (120 k-points, spin-polarised, 4 steps) on 4 vCPUs (AMD EPYC), summing to 1.7 min.", "r²SCAN single point with band energies (12 atoms, 320 k-points, bands at 153 k-points, spin-polarised): 58 s on 16 vCPUs (AMD EPYC).", "Together these used 3.4 vCPU-hours."]}}